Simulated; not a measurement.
{"formula": "Sc6Sn2CN", "space_group": "P4/mmm", "property": "electric field gradients and quadrupole couplings", "method": {"name": "r²SCAN", "program": "dft", "known_error": "In our tests on 74 crystals, 83 quadrupole couplings of various elements lay typically 10% from the measured ones, and within 25% four times in five, though small ones can be far off."}, "notes": ["The gradients are for atoms at rest. Vzz is the tensor's principal value of largest size. A coupling is the size of eQVzz/h, for the isotope's tabulated quadrupole moment Q (Stone, IAEA, INDC(NDS)-0833, 2021). A site's number counts its element's sites in the structure's order.", "Spin–orbit coupling is left out, which can move the gradients at and beside Sn. In our tests it moved some heavy elements' by next to nothing, and Bi's in Bi₂Se₃ by over half."], "caution": "Some of these results are doubtful; see the notes after them.", "structure": {"cell": {"a": 4.483, "c": 8.963}, "sites": [["Sc", "2e", 0, 0.5, 0.5], ["Sc", "2f", 0, 0.5, 0], ["Sc", "2g", 0, 0, 0.2519], ["Sn", "2h", 0.5, 0.5, 0.2508], ["C", "1a", 0, 0, 0], ["N", "1b", 0, 0, 0.5]], "relaxed_in": "r²SCAN", "starting_structure": "a calculated one from the Alexandria database"}, "values": {"sites": {"Sc1": {"Vzz_1e21_V_per_m2": -7.34, "asymmetry": 0.05, "Vzz_axis": "at right angles to c (towards a neighbouring N)", "isotope": "45Sc", "quadrupole_coupling_size_MHz": 39.1, "highest_NQR_line_MHz": 8.37}, "Sc2": {"Vzz_1e21_V_per_m2": -11.6, "asymmetry": 0.03, "Vzz_axis": "at right angles to c (towards a neighbouring C)", "isotope": "45Sc", "quadrupole_coupling_size_MHz": 61.9, "highest_NQR_line_MHz": 13.3}, "Sc3": {"Vzz_1e21_V_per_m2": -9.62, "asymmetry": 0.0, "Vzz_axis": "along c (along its bonds to C and N)", "isotope": "45Sc", "quadrupole_coupling_size_MHz": 51.2, "highest_NQR_line_MHz": 11.0}, "Sn": {"Vzz_1e21_V_per_m2": -0.09, "asymmetry": 0.0}, "C": {"Vzz_1e21_V_per_m2": 0.01}, "N": {"Vzz_1e21_V_per_m2": -0.17, "asymmetry": 0.0, "isotope": "14N", "quadrupole_coupling_size_MHz": 0.082, "highest_NQR_line_MHz": 0.061}}}, "ground_state": {"method": "r²SCAN", "program": "dft", "energy_above_hull_meV_per_atom": 0, "magnetic_order": "none"}, "notes_on_the_results": {"notes": ["At Sn, C and N, a coarser mesh of k-points may change the gradient by up to a quarter, or by 0.04 × 10²¹ V/m² where it is small.", "At C the asymmetry comes out as 0.00. Only Vzz is given as a value, and it shows only that the gradient is near zero, since in a metal so small a one may be mostly the k-mesh's noise."]}, "run_times": {"this_property": ["r²SCAN single point with electric field gradients (10 atoms, 2,250 k-points): 21 s on 16 vCPUs (AMD EPYC).", "r²SCAN single point with electric field gradients (10 atoms, 980 k-points): 22 s on 4 vCPUs (AMD EPYC).", "Together these used 7.1 vCPU-minutes."]}}